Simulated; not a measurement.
{"formula": "Mn2CrO4", "space_group": "P-1", "property": "electric field gradients and quadrupole couplings", "method": {"name": "r²SCAN+U (U = 1.7 eV on Mn and 1 eV on Cr)", "program": "dft", "known_error": "In our tests on 74 crystals, none a known magnet or with a U, 83 quadrupole couplings lay typically 10% from the measured ones, but small ones can be far off, and in four salts with nearly degenerate d orbitals Fe's Mössbauer splittings were mostly 1.6 to 3 times too large."}, "notes": ["The gradients are for atoms at rest. Vzz is the tensor's principal value of largest size. A coupling is the size of eQVzz/h, for the isotope's tabulated quadrupole moment Q (Stone, IAEA, INDC(NDS)-0833, 2021). A site's number counts its element's sites in the structure's order.", "The gradients are those of the magnetic state, whose order, uneven filling of the orbitals or slight distortion can give a site a gradient or an asymmetry that the structure's symmetry forbids. Where it makes a site's atoms differ, the largest is given. An NQR line leaves out the hyperfine field of that order, which would split it.", "The remaining notes are on the crystal's structure and ground state.", "In our tests on oxides, the gap in r²SCAN with a U missed measured ones by 0.5 eV on average, and was about as often too wide as too narrow.", "r²SCAN+U can choose the wrong magnetic order, or give one to a crystal that really has none."], "caution": "Some of these results are doubtful; see the notes after them.", "values": {"sites": {"Mn1": {"Vzz_1e21_V_per_m2": -3.98, "asymmetry": 0.61, "Vzz_axis": "at 73° to its shortest bond (to O)", "isotope": "55Mn", "quadrupole_coupling_size_MHz": 31.8, "highest_NQR_line_MHz": 8.97}, "Mn2": {"Vzz_1e21_V_per_m2": 3.37, "asymmetry": 0.89, "Vzz_axis": "at 24° to its shortest bond (to O)", "isotope": "55Mn", "quadrupole_coupling_size_MHz": 26.9, "highest_NQR_line_MHz": 7.23}, "Mn3": {"Vzz_1e21_V_per_m2": 0.95, "asymmetry": 0.38, "Vzz_axis": "at 56° to its shortest bond (to O)", "isotope": "55Mn", "quadrupole_coupling_size_MHz": 7.59, "highest_NQR_line_MHz": 2.22}, "Mn4": {"Vzz_1e21_V_per_m2": 2.92, "asymmetry": 0.94, "Vzz_axis": "at 22° to its shortest bond (to O)", "isotope": "55Mn", "quadrupole_coupling_size_MHz": 23.3, "highest_NQR_line_MHz": 6.22}, "Mn5": {"Vzz_1e21_V_per_m2": 1.44, "asymmetry": 0.72, "Vzz_axis": "at 58° to its shortest bond (to O)", "isotope": "55Mn", "quadrupole_coupling_size_MHz": 11.5, "highest_NQR_line_MHz": 3.18}, "Cr1": {"Vzz_1e21_V_per_m2": -2.28, "asymmetry": 0.63, "isotope": "53Cr", "quadrupole_coupling_size_MHz": 8.28, "highest_NQR_line_MHz": 4.4}, "Cr2": {"Vzz_1e21_V_per_m2": -2.81, "asymmetry": 0.65, "isotope": "53Cr", "quadrupole_coupling_size_MHz": 10.2, "highest_NQR_line_MHz": 5.45}, "Cr3": {"Vzz_1e21_V_per_m2": -1.26, "asymmetry": 0.8, "isotope": "53Cr", "quadrupole_coupling_size_MHz": 4.57, "highest_NQR_line_MHz": 2.52}, "Cr4": {"Vzz_1e21_V_per_m2": -1.02, "asymmetry": 0.51, "isotope": "53Cr", "quadrupole_coupling_size_MHz": 3.69, "highest_NQR_line_MHz": 1.92}, "O1": {"Vzz_1e21_V_per_m2": 1.12, "asymmetry": 0.17, "isotope": "17O", "quadrupole_coupling_size_MHz": 0.695, "highest_NQR_line_MHz": 0.207}, "O2": {"Vzz_1e21_V_per_m2": 1.86, "asymmetry": 0.36, "isotope": "17O", "quadrupole_coupling_size_MHz": 1.15, "highest_NQR_line_MHz": 0.338}, "O3": {"Vzz_1e21_V_per_m2": -2.82, "asymmetry": 0.98, "isotope": "17O", "quadrupole_coupling_size_MHz": 1.74, "highest_NQR_line_MHz": 0.463}, "O4": {"Vzz_1e21_V_per_m2": -2.86, "asymmetry": 0.4, "isotope": "17O", "quadrupole_coupling_size_MHz": 1.77, "highest_NQR_line_MHz": 0.516}, "O5": {"Vzz_1e21_V_per_m2": -1.9, "asymmetry": 0.74, "isotope": "17O", "quadrupole_coupling_size_MHz": 1.17, "highest_NQR_line_MHz": 0.324}, "O6": {"Vzz_1e21_V_per_m2": -0.47, "asymmetry": 0.65, "isotope": "17O", "quadrupole_coupling_size_MHz": 0.292, "highest_NQR_line_MHz": 0.082}, "O7": {"Vzz_1e21_V_per_m2": -3.4, "asymmetry": 0.81, "isotope": "17O", "quadrupole_coupling_size_MHz": 2.1, "highest_NQR_line_MHz": 0.574}, "O8": {"Vzz_1e21_V_per_m2": 0.58, "asymmetry": 0.69, "isotope": "17O", "quadrupole_coupling_size_MHz": 0.36, "highest_NQR_line_MHz": 0.1}}}, "structure": {"cell": {"a": 5.924, "b": 5.931, "c": 10.344, "alpha": 76.05, "beta": 75.25, "gamma": 61.91}, "sites": [["Mn", "1a", 0, 0, 0], ["Mn", "1b", 0, 0, 0.5], ["Mn", "2i", 0.0625, 0.567, 0.3097], ["Mn", "2i", 0.2686, 0.7326, 0.7498], ["Mn", "2i", 0.4235, 0.9455, 0.1903], ["Cr", "1c", 0, 0.5, 0], ["Cr", "1e", 0.5, 0.5, 0], ["Cr", "1f", 0.5, 0, 0.5], ["Cr", "1h", 0.5, 0.5, 0.5], ["O", "2i", 0.0775, 0.1573, 0.1183], ["O", "2i", 0.1341, 0.6492, 0.102], ["O", "2i", 0.1463, 0.0996, 0.6103], ["O", "2i", 0.1634, 0.6228, 0.6267], ["O", "2i", 0.354, 0.3842, 0.8919], ["O", "2i", 0.361, 0.8572, 0.3974], ["O", "2i", 0.3861, 0.8307, 0.8725], ["O", "2i", 0.4022, 0.3447, 0.3847]], "relaxed_in": "r²SCAN+U (U = 1.7 eV on Mn and 1 eV on Cr)", "starting_structure": "a calculated one from the Materials Project"}, "ground_state": {"method": "r²SCAN+U", "program": "dft", "energy_above_hull_meV_per_atom": 12, "magnetic_order": "ferrimagnetic"}, "notes_on_the_results": {"notes": ["By Löwdin's projections, Mn1's d orbitals hold 5.05 electrons, and dxy + dx²−y² − (dxz + dyz)/2 − dz² is −0.34, with z along the axis of Vzz; Mn2's d orbitals hold 5.05 electrons, and dxy + dx²−y² − (dxz + dyz)/2 − dz² is +0.28, with z along the axis of Vzz; Mn4's d orbitals hold 5.05 electrons, and dxy + dx²−y² − (dxz + dyz)/2 − dz² is +0.31, with z along the axis of Vzz. These counts move charge from anions to cations, so they compare only between sites with like neighbours, and to about 0.03 electron. A positive imbalance makes Vzz more positive, but uneven p orbitals, which aren't counted, often outweigh it.", "Where the asymmetry is near 1, Vzz's sign and axis say little.", "The remaining notes are on the crystal's structure and ground state.", "Its opposed Mn and Cr moments are equal, as in an antiferromagnet, and it counts as ferrimagnetic only because no symmetry relates their sites.", "The electrons with a U may settle in several states, and this is the lowest that a search found in this cell."]}, "run_times": {"this_property": ["r²SCAN+U single point with electric field gradients (28 atoms, 140 k-points, spin-polarised): 86 s on 16 vCPUs (AMD EPYC).", "r²SCAN+U single point (28 atoms, 140 k-points, spin-polarised): 1.8 min on 16 vCPUs (AMD EPYC).", "Together these used 52 vCPU-minutes."]}}